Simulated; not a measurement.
{"material": "amorphous Si₄₆Al₂₅Ti₂₀B₉ oxide", "family": "silicate glasses and oxynitrides", "design": {"base": "Si", "second": "Ti", "second_percent": 20, "third": "B", "third_percent": 9, "fourth": "Al", "fourth_percent": 25, "nitrogen": 0}, "nominal_atomic_percent": {"Al": 8.83, "B": 3.18, "O": 64.66, "Si": 16.25, "Ti": 7.07}, "method": "One cell of this glass, which learned potentials quenched from the melt and DFT then relaxed. One cell's values scatter about the glass's. Springs kept the hot anions from pairing. So fast a quench leaves more disorder than a real glass has, and the composition may really crystallise or unmix. VASP then calculated the cells in r²SCAN+rVV10 at one k-point, without spin. A cell counts as relaxed if no force is over 0.15 eV/Å. A learned potential proposes how the ions follow a strain or a field, and directions in which it slides are pinned. That can leave one cell's modulus a fifth too high. The moduli are Voigt's averages, an upper bound. Neighbours are counted within 1.32 times the cation's usual distance to its three nearest anions, and their means are over the cations. The mean bond length averages each kind of bond's median. The formation energy is from the elements' crystals and molecules, whose runs had their own cutoff and k-meshes, with no correction. The electrons' responses are plain r²SCAN's. The spectrum is of independent electrons on a finer mesh, with the empty bands raised by HSE06's shift. Tauc's line is fitted where α is 30,000 to 200,000 per cm, and no gap is given where it ends well below the cells' lowest transitions. The index is at 633 nm, from ε∞ in a finite field, with that spectrum's dispersion.", "check_against_measurements": {"summary": "Against measurements on dense films and bulk glasses of oxides and oxynitrides, this method's mean error, and its root-mean-square error in a change, were: density 1% low and 5% (45 cases); Young's modulus 18% low and 21% (29 cases); index 1% high and 3% (34 cases); dielectric constant κ 3% low and 37% (76 cases); Tauc gap 13% low and 23% (31 cases, and 1 with no value). Over amorphous materials of all sorts, they were 1% high and 2% for 50 bond lengths, and 1% high and 13% for 53 coordination numbers. No formation energy or thermal conductivity was compared.", "properties": {"density": {"bar": "met", "least_change_taken_as_resolved": "12%"}, "Young's modulus": {"bar": "missed, with an error in a change of 21% (23% among films), against a bar of 11% and 64% for predicting no change", "least_change_taken_as_resolved": "26%"}, "refractive index": {"bar": "missed, with an error in a change of 4.1% among films, against a bar of 3.5% and 19% for predicting no change", "least_change_taken_as_resolved": "7%"}, "dielectric constant κ": {"bar": "missed, with an error in a change of 37% (45% among films), against a bar of 15% and 90% for predicting no change", "least_change_taken_as_resolved": "57%"}, "Tauc gap": {"bar": "missed, with an error in a change of 23%, against a bar of 9% and 39% for predicting no change", "least_change_taken_as_resolved": "26%"}, "mean bond length": {"bar": "missed, with an error in a change of 2.7% among films, against a bar of 2% and 22% for predicting no change", "least_change_taken_as_resolved": "4%"}, "mean coordination number": {"bar": "missed, with an error in a change of 13% (15% among films), against a bar of 10% and 69% for predicting no change", "least_change_taken_as_resolved": "17%"}}}, "atoms_in_the_cell": {"Al": 9, "B": 3, "O": 64, "Si": 16, "Ti": 7}, "density_g_per_cm3": 2.628, "youngs_modulus_gpa": 76.932, "mean_coordination": 4.143, "mean_bond_length_angstrom": 1.701, "formation_energy_ev_per_atom": -3.015, "static_dielectric_constant": 6.09, "refractive_index": 1.656, "tauc_gap_ev": 4.489, "bulk_modulus_gpa": 44.119, "shear_modulus_gpa": 31.807, "electronic_dielectric_constant": 2.675, "hse06_gap_between_levels_at_gamma_ev": 3.696, "failures": [], "structure_from_the_learned_potential": {"cubic_cell_side_angstrom": 10.963, "positions_angstrom": {"Al": [[4.112, 6.552, 4.039], [2.037, 1.19, 3.23], [9.323, 3.32, 6.876], [7.927, 0.439, 6.148], [1.367, 5.083, 3.322], [9.384, 9.167, 1.198], [8.249, 2.676, 9.851], [10.689, 7.97, 3.814], [1.102, 9.824, 1.382]], "B": [[2.646, 0.162, 5.898], [6.693, 7.29, 6.755], [4.126, 4.551, 5.89]], "O": [[7.587, 5.176, 4.497], [10.531, 6.151, 8.664], [5.586, 5.935, 3.331], [9.144, 7.584, 0.582], [1.35, 4.085, 4.724], [9.89, 2.648, 1.616], [8.818, 9.84, 9.253], [6.703, 8.196, 7.754], [9.986, 4.897, 6.024], [8.688, 1.107, 3.241], [10.122, 4.63, 10.799], [4.777, 4.639, 9.446], [9.313, 1.467, 6.743], [5.085, 9.378, 1.477], [6.817, 8.189, 10.386], [3.393, 2.339, 2.811], [3.042, 5.49, 2.901], [1.843, 0.3, 1.808], [0.668, 4.471, 1.908], [8.99, 5.023, 2.279], [3.76, 8.082, 3.36], [0.062, 6.225, 3.732], [7.659, 3.513, 6.513], [0.252, 3.052, 6.973], [6.969, 6.227, 1.155], [10.58, 10.145, 0.201], [0.914, 8.402, 4.965], [9.127, 3.781, 8.684], [2.676, 9.854, 6.412], [5.087, 4.304, 1.434], [2.182, 6.233, 9.144], [2.226, 1.208, 6.874], [6.586, 2.967, 2.967], [8.127, 6.016, 9.71], [2.532, 2.986, 8.89], [8.974, 7.699, 4.161], [6.111, 0.623, 2.513], [10.737, 9.019, 2.389], [0.379, 1.528, 3.696], [4.838, 2.051, 0.261], [6.689, 5.933, 6.953], [9.607, 3.37, 4.135], [2.403, 8.712, 1.132], [6.945, 0.174, 7.556], [9.063, 1.273, 10.279], [1.347, 5.602, 6.854], [6.692, 7.724, 5.463], [5.741, 10.688, 9.589], [3.338, 3.665, 6.602], [2.808, 4.652, 0.382], [0.076, 0.47, 8.871], [2.806, 0.509, 4.653], [4.21, 6.881, 1.024], [4.567, 1.531, 7.837], [3.73, 5.795, 5.545], [7.839, 9.972, 1.288], [6.812, 9.241, 3.499], [6.845, 1.231, 5.042], [1.033, 8.128, 7.62], [5.364, 4.088, 5.545], [7.4, 3.638, 0.104], [8.396, 9.851, 5.548], [6.625, 2.286, 9.143], [0.208, 10.415, 6.409]], "Si": [[5.904, 0.93, 8.52], [9.978, 2.105, 3.153], [1.021, 6.586, 8.081], [6.812, 4.69, 5.903], [3.831, 8.338, 1.755], [3.791, 5.392, 1.423], [7.756, 8.672, 4.682], [7.768, 7.019, 10.952], [7.148, 1.515, 3.527], [0.629, 4.396, 6.097], [10.16, 4.23, 1.384], [9.858, 10.918, 9.885], [1.215, 9.114, 6.339], [9.491, 5.226, 9.448], [3.217, 2.364, 7.559], [6.458, 9.952, 2.105]], "Ti": [[9.401, 5.19, 4.145], [4.921, 2.295, 2.042], [7.019, 9.404, 9.071], [5.719, 3.455, 10.477], [0.155, 1.034, 7.191], [2.974, 4.652, 9.567], [6.785, 5.039, 2.476]]}}, "structure_relaxed_by_dft": {"cubic_cell_side_angstrom": 10.959, "positions_angstrom": {"Al": [[4.115, 6.561, 4.032], [2.044, 1.192, 3.234], [9.315, 3.321, 6.887], [7.915, 0.445, 6.147], [1.38, 5.074, 3.329], [9.387, 9.153, 1.193], [8.252, 2.661, 9.858], [10.686, 7.961, 3.806], [1.096, 9.818, 1.363]], "B": [[2.645, 0.168, 5.897], [6.676, 7.296, 6.752], [4.122, 4.553, 5.882]], "O": [[7.588, 5.171, 4.506], [10.519, 6.15, 8.666], [5.587, 5.941, 3.33], [9.14, 7.569, 0.581], [1.361, 4.084, 4.732], [9.915, 2.638, 1.621], [8.817, 9.827, 9.232], [6.696, 8.213, 7.744], [9.98, 4.891, 6.024], [8.696, 1.088, 3.216], [10.118, 4.635, 10.804], [4.773, 4.647, 9.44], [9.3, 1.471, 6.742], [5.083, 9.378, 1.462], [6.809, 8.184, 10.389], [3.388, 2.354, 2.806], [3.051, 5.485, 2.901], [1.825, 0.298, 1.817], [0.681, 4.476, 1.912], [8.991, 5.005, 2.287], [3.749, 8.082, 3.337], [0.066, 6.215, 3.735], [7.651, 3.524, 6.539], [0.248, 3.049, 6.974], [6.967, 6.197, 1.139], [10.58, 10.12, 0.189], [0.905, 8.39, 4.969], [9.132, 3.763, 8.693], [2.667, 9.853, 6.418], [5.1, 4.301, 1.436], [2.172, 6.244, 9.171], [2.215, 1.215, 6.869], [6.604, 2.967, 2.94], [8.114, 6.005, 9.694], [2.504, 2.996, 8.892], [8.972, 7.691, 4.155], [6.12, 0.622, 2.499], [10.739, 9.007, 2.38], [0.388, 1.523, 3.721], [4.835, 2.069, 0.253], [6.655, 5.936, 6.951], [9.594, 3.356, 4.144], [2.404, 8.714, 1.093], [6.925, 0.2, 7.549], [9.052, 1.252, 10.296], [1.348, 5.598, 6.872], [6.684, 7.728, 5.454], [5.741, 10.683, 9.602], [3.343, 3.666, 6.611], [2.821, 4.626, 0.388], [0.072, 0.472, 8.861], [2.824, 0.521, 4.654], [4.211, 6.871, 1.011], [4.544, 1.535, 7.874], [3.73, 5.802, 5.538], [7.846, 9.969, 1.268], [6.815, 9.221, 3.47], [6.858, 1.249, 5.026], [1.013, 8.131, 7.623], [5.36, 4.084, 5.527], [7.413, 3.629, 0.119], [8.38, 9.858, 5.531], [6.625, 2.285, 9.16], [0.208, 10.421, 6.39]], "Si": [[5.893, 0.935, 8.535], [9.983, 2.095, 3.162], [1.017, 6.591, 8.097], [6.803, 4.689, 5.905], [3.828, 8.336, 1.73], [3.799, 5.382, 1.426], [7.749, 8.669, 4.668], [7.761, 7.006, 10.941], [7.16, 1.513, 3.506], [0.633, 4.397, 6.103], [10.17, 4.223, 1.388], [9.856, 10.903, 9.876], [1.209, 9.111, 6.34], [9.486, 5.216, 9.448], [3.198, 2.367, 7.565], [6.46, 9.95, 2.084]], "Ti": [[9.399, 5.19, 4.146], [4.918, 2.297, 2.032], [7.013, 9.397, 9.073], [5.728, 3.48, 10.479], [0.142, 1.038, 7.181], [2.967, 4.654, 9.569], [6.788, 5.032, 2.482]]}}, "run_times": ["melt and quench on the learned potential PET-MAD-S 1.6 (with VASP's single points, to correct its pressure), 6 runs (99 to 102 atoms): 6,789 to 8,292 s each on 4 vCPUs (AMD EPYC).", "r²SCAN+rVV10 relaxation in VASP, 6 runs (99 to 102 atoms): 540 to 2,110 s each on 16 vCPUs (AMD EPYC).", "r²SCAN response to a field in VASP, 4 runs (99 to 102 atoms): 1,125 to 2,025 s each on 16 vCPUs (AMD EPYC, Intel Xeon).", "r²SCAN response to a field in VASP (again, by damped steps, as the Born charges had missed their sum rule) (99 atoms): 1,658 s on 16 vCPUs (AMD EPYC).", "r²SCAN+rVV10 force constants in VASP, 4 runs (99 to 102 atoms): 572 to 736 s each on 16 vCPUs (AMD EPYC, Intel Xeon).", "r²SCAN+rVV10 elastic constants in VASP, 5 runs (99 to 102 atoms): 858 to 1,078 s each on 16 vCPUs (AMD EPYC, Intel Xeon).", "HSE06 levels in VASP, 4 runs (99 to 102 atoms): 143 to 171 s each on 16 vCPUs (AMD EPYC, Intel Xeon).", "r²SCAN optical spectrum in VASP, 4 runs (99 to 102 atoms): 467 to 675 s each on 16 vCPUs (AMD EPYC, Intel Xeon).", "r²SCAN+rVV10 elastic constants in VASP, with no result: 1,129 s on 16 vCPUs (AMD EPYC)."]}